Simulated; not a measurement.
{"formula": "C12H34Cl2N4O2P2Pt", "space_group": "P-1", "property": "electric field gradients and quadrupole couplings", "method": {"name": "r²SCAN+rVV10", "program": "dft", "known_error": "In our tests on 74 crystals, 83 quadrupole couplings of various elements lay typically 10% from the measured ones, and within 25% four times in five, though small ones can be far off."}, "notes": ["The gradients are for atoms at rest. Vzz is the tensor's principal value of largest size. A coupling is the size of eQVzz/h, for the isotope's tabulated quadrupole moment Q (Stone, IAEA, INDC(NDS)-0833, 2021). A site's number counts its element's sites in the structure's order.", "Spin–orbit coupling is left out, which can move the gradients at and beside Pt. In our tests it moved some heavy elements' by next to nothing, and Bi's in Bi₂Se₃ by over half.", "Our tests had no ²H, and no ¹⁴N in a molecule. Where water or a CH₃, NH₃ or NH₄ group turns, a measured coupling is an average, and can be far smaller.", "The remaining notes are on the crystal's structure and ground state.", "In a crystal of molecules, the gap in r²SCAN+rVV10 was typically 35 to 45% narrower than by G₀W₀ in our tests."], "caution": "Some of these results are doubtful; see the notes after them.", "values": {"sites": {"N1": {"Vzz_1e21_V_per_m2": -7.11, "asymmetry": 0.52, "isotope": "14N", "quadrupole_coupling_size_MHz": 3.51, "highest_NQR_line_MHz": 3.09}, "N2": {"Vzz_1e21_V_per_m2": -7.76, "asymmetry": 0.38, "isotope": "14N", "quadrupole_coupling_size_MHz": 3.84, "highest_NQR_line_MHz": 3.24}, "H1": {"Vzz_1e21_V_per_m2": 2.71, "asymmetry": 0.02, "isotope": "2H", "quadrupole_coupling_size_MHz": 0.187, "highest_NQR_line_MHz": 0.141}, "H2": {"Vzz_1e21_V_per_m2": 3.65, "asymmetry": 0.12, "isotope": "2H", "quadrupole_coupling_size_MHz": 0.252, "highest_NQR_line_MHz": 0.196}, "H3": {"Vzz_1e21_V_per_m2": 2.71, "asymmetry": 0.01, "isotope": "2H", "quadrupole_coupling_size_MHz": 0.187, "highest_NQR_line_MHz": 0.141}, "H4": {"Vzz_1e21_V_per_m2": 3.62, "asymmetry": 0.12, "isotope": "2H", "quadrupole_coupling_size_MHz": 0.25, "highest_NQR_line_MHz": 0.195}, "H5": {"Vzz_1e21_V_per_m2": 2.83, "asymmetry": 0.01, "isotope": "2H", "quadrupole_coupling_size_MHz": 0.196, "highest_NQR_line_MHz": 0.147}, "H6": {"Vzz_1e21_V_per_m2": 2.85, "asymmetry": 0.02, "isotope": "2H", "quadrupole_coupling_size_MHz": 0.197, "highest_NQR_line_MHz": 0.149}, "H7": {"Vzz_1e21_V_per_m2": 2.8, "asymmetry": 0.02, "isotope": "2H", "quadrupole_coupling_size_MHz": 0.194, "highest_NQR_line_MHz": 0.146}, "H8": {"Vzz_1e21_V_per_m2": 2.78, "asymmetry": 0.01, "isotope": "2H", "quadrupole_coupling_size_MHz": 0.192, "highest_NQR_line_MHz": 0.145}, "H9": {"Vzz_1e21_V_per_m2": 2.83, "asymmetry": 0.2, "isotope": "2H", "quadrupole_coupling_size_MHz": 0.195, "highest_NQR_line_MHz": 0.156}, "H10": {"Vzz_1e21_V_per_m2": 2.68, "asymmetry": 0.01, "isotope": "2H", "quadrupole_coupling_size_MHz": 0.185, "highest_NQR_line_MHz": 0.139}, "H11": {"Vzz_1e21_V_per_m2": 2.71, "asymmetry": 0.04, "isotope": "2H", "quadrupole_coupling_size_MHz": 0.187, "highest_NQR_line_MHz": 0.142}, "H12": {"Vzz_1e21_V_per_m2": 2.75, "asymmetry": 0.01, "isotope": "2H", "quadrupole_coupling_size_MHz": 0.19, "highest_NQR_line_MHz": 0.143}, "H13": {"Vzz_1e21_V_per_m2": 3.18, "asymmetry": 0.17, "isotope": "2H", "quadrupole_coupling_size_MHz": 0.22, "highest_NQR_line_MHz": 0.174}, "H14": {"Vzz_1e21_V_per_m2": 2.78, "asymmetry": 0.02, "isotope": "2H", "quadrupole_coupling_size_MHz": 0.192, "highest_NQR_line_MHz": 0.145}, "H15": {"Vzz_1e21_V_per_m2": 2.63, "asymmetry": 0.06, "isotope": "2H", "quadrupole_coupling_size_MHz": 0.182, "highest_NQR_line_MHz": 0.139}, "H16": {"Vzz_1e21_V_per_m2": 2.76, "asymmetry": 0.03, "isotope": "2H", "quadrupole_coupling_size_MHz": 0.19, "highest_NQR_line_MHz": 0.144}, "H17": {"Vzz_1e21_V_per_m2": 2.67, "asymmetry": 0.05, "isotope": "2H", "quadrupole_coupling_size_MHz": 0.185, "highest_NQR_line_MHz": 0.141}, "Pt": {"Vzz_1e21_V_per_m2": null}, "C1": {"Vzz_1e21_V_per_m2": 0.87, "asymmetry": 0.71}, "C2": {"Vzz_1e21_V_per_m2": 0.71, "asymmetry": 0.34}, "C3": {"Vzz_1e21_V_per_m2": 4.82, "asymmetry": 0.85}, "C4": {"Vzz_1e21_V_per_m2": 0.85, "asymmetry": 0.29}, "C5": {"Vzz_1e21_V_per_m2": 2.87, "asymmetry": 0.4}, "C6": {"Vzz_1e21_V_per_m2": 2.86, "asymmetry": 0.32}, "P": {"Vzz_1e21_V_per_m2": -5.37, "asymmetry": 0.09}, "O": {"Vzz_1e21_V_per_m2": -13.9, "asymmetry": 0.81, "isotope": "17O", "quadrupole_coupling_size_MHz": 8.6, "highest_NQR_line_MHz": 2.35}, "Cl": {"Vzz_1e21_V_per_m2": -3.43, "asymmetry": 0.64, "Vzz_axis": "at 85° to the line to its nearest atom, an H", "isotope": "35Cl", "quadrupole_coupling_size_MHz": 6.78, "highest_NQR_line_MHz": 3.61}}}, "structure": {"cell": {"a": 8.007, "b": 8.379, "c": 9.493, "alpha": 109.66, "beta": 107.46, "gamma": 105.07}, "sites": [["N", "2i", 0.3373, 0.3624, 0.1969], ["N", "2i", 0.3975, 0.1603, 0.0283], ["H", "2i", 0.0142, 0.2434, 0.652], ["H", "2i", -0.0053, 0.3643, 0.3373], ["H", "2i", 0.1639, 0.1363, 0.7245], ["H", "2i", 0.1333, 0.5729, 0.4348], ["H", "2i", 0.1666, 0.6627, 0.0646], ["H", "2i", 0.1697, 0.3439, 0.8669], ["H", "2i", 0.1866, 0.2064, 0.4431], ["H", "2i", 0.2833, 0.7475, 0.2832], ["H", "2i", 0.2634, 0.4082, 0.2616], ["H", "2i", 0.295, 0.0648, 0.5047], ["H", "2i", 0.3034, 0.683, 0.8666], ["H", "2i", 0.3791, 0.8712, 0.1852], ["H", "2i", 0.3601, 0.0486, 0.9205], ["H", "2i", 0.3921, 0.1939, 0.4105], ["H", "2i", 0.3692, 0.5297, 0.6437], ["H", "2i", 0.4312, 0.3997, 0.7497], ["H", "2i", 0.4477, 0.6172, 1.0008], ["Pt", "1a", 0, 0, 0], ["C", "2i", 0.0792, 0.2145, 0.7543], ["C", "2i", 0.2479, 0.7869, 0.1828], ["C", "2i", 0.2667, 0.1884, 0.0821], ["C", "2i", 0.2611, 0.117, 0.4132], ["C", "2i", 0.4373, 0.6661, 0.9061], ["C", "2i", 0.4609, 0.5389, 0.7605], ["P", "2i", 0.1066, 0.9222, 0.2123], ["O", "2i", 0.0921, 0.46, 0.3343], ["Cl", "2i", 0.2352, 0.8341, 0.6494]], "relaxed_in": "r²SCAN+rVV10", "starting_structure": "a measured one from the Crystallography Open Database"}, "ground_state": {"method": "r²SCAN+rVV10", "program": "dft", "energy_above_hull_meV_per_atom": 125, "magnetic_order": "none"}, "notes_on_the_results": {"notes": ["In 10²¹ V/m², Vzz comes out as +65.9 (asymmetry 0.54) at Pt. That isn't given as a value, since it's what is left of large parts that cancel, on which our codes have disagreed.", "By Löwdin's projections, Cl's p orbital along the axis of Vzz holds 1.94 electrons, and the two across it 1.87 each on average. These counts move charge from anions to cations, so they compare only between sites with like neighbours, and to about 0.03 electron. In our tests an imbalance of under 0.2 electron followed the gradient poorly.", "Where the asymmetry is near 1, Vzz's sign and axis say little.", "The remaining notes are on the crystal's structure and ground state.", "Its volume ends 5% smaller than in the measured structure from which it began. The calculation leaves out thermal and zero-point expansion."]}, "run_times": {"this_property": ["r²SCAN+rVV10 single point with electric field gradients (57 atoms, 80 k-points): 25 s on 16 vCPUs (AMD EPYC).", "r²SCAN+rVV10 single point (57 atoms, 80 k-points): 36 s on 16 vCPUs (AMD EPYC).", "Together these used 16 vCPU-minutes."]}}